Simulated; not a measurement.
{"formula": "Ba2LaTaO6", "space_group": "P2_1/c", "property": "point defect", "of": {"defect": "Zr on La's site"}, "method": {"name": "HSE06 supercell at one k-point, with the atoms held where r²SCAN left them after a search in PBEsol, and corrected for its size", "program": "VASP 6.6.1, with our DFT code for the band gap and the permittivities, and pydefect 0.10.1 for the correction"}, "notes": ["Charges from +1 to −3 were calculated, in a supercell of 80 atoms whose images lie 12.2 Å apart. There, at one mean-value k-point, away from Γ, VASP relaxed 19 defect structures with PBEsol, and then, with r²SCAN, the best at each charge that the defect held. A relaxation stops, often at its first step in the second functional, once it is predicted to gain under 4 meV more in the first or 8 meV in the second, and that gain is counted. One that runs out of steps may have up to 50 meV left. The size correction (after Kumagai and Oba) uses a static permittivity of 31 to 47 by axis.", "Where Zr has a partly filled d or f shell, its levels are less sure, since its structures and spins come from semilocal functionals, and a hybrid too can misplace such a shell.", "Each charge's spin was chosen at a k-point that splits degenerate levels, and in PBEsol unless another came close there, so a higher one may be the true one. Only the nearest neighbours are listed, so longer bonds may be left out.", "In such a compound of Ta, HSE06's gap may be too wide as well as too narrow, and the levels' depths err with it.", "The remaining notes are on the crystal's structure and ground state.", "In a wide-gap oxide of Ti, V, Nb, Ta, Mo or W, the gap in r²SCAN is typically 0 to 15% below the measured edge of absorption, by our tests."], "caution": "Some of these results are doubtful; see the notes after them.", "values": {"host_band_gap_eV": 5.09, "stable_charges": null, "transition_levels": [{"charges": "+1/0", "above_valence_band_eV": null, "below_conduction_band_eV": null}, {"charges": "0/-2", "above_valence_band_eV": null, "below_conduction_band_eV": null}]}, "structure": {"cell": {"a": 6.165, "b": 6.097, "c": 10.537, "beta": 125.15}, "sites": [["Ba", "4e", 0.2585, 0.0067, 0.752], ["La", "2a", 0, 0, 0], ["Ta", "2d", 0.5, 0, 0.5], ["O", "4e", 0.2029, 0.0045, 0.2737], ["O", "4e", 0.3053, 0.7222, 0.0387], ["O", "4e", 0.3227, 0.2395, 0.5391]], "relaxed_in": "r²SCAN", "starting_structure": "a calculated one from the Materials Project"}, "ground_state": {"method": "r²SCAN", "program": "our DFT code", "energy_above_hull_meV_per_atom": 0, "magnetic_order": "none"}, "notes_on_the_results": {"notes": ["VASP then ran HSE06 on four of the defect's structures and on the perfect cell, with the atoms held. Those are the states that were stable in r²SCAN or might become so, with any other spin that lay lowest in PBEsol but that neither of the two could hold, and the hybrid hasn't tested any other charge. The valence-band top is the perfect cell's highest level, moved by r²SCAN's step from its k-point to the true top, and the gap of 5.1 eV is HSE06's by our DFT code. These values leave out spin–orbit coupling, which narrows the ground state's gap by 0.02 eV.", "As the Fermi level rises through the gap, the defect's charge seems to go from +1 to 0, then −2. (+1/0) isn't settled: at a charge of 0, not every starting structure settled in the search for a distortion that traps its electron. (0/−2) isn't settled: at a charge of 0, not every starting structure settled in the search for a distortion that traps its electron. The charge of −2 may not be stable at all, since the state at a charge of 0 may lie lower.", "Counting from the valence-band top, the study from r²SCAN's energies, in the same gap, has (+1/0) at 4.66 eV; (0/−2) unsettled at 5.02 eV. That study's energy at a charge of 0 isn't plain r²SCAN's, whose self-interaction tends to spread a carrier. The trapped electron's energy is taken from its orbital, as calculated in the same structure without that carrier. Not all of that study's levels are settled.", "At a charge of +1, it has 6 O at 2.14 to 2.18 Å, where La had 6 O at 2.39 Å. At a charge of −2, with three unpaired electrons and 39% of the atoms' spin on one Zr and two Ta, it has 6 O at 2.18 to 2.21 Å, where La had 6 O at 2.39 Å.", "With self-interaction taken out, the study in r²SCAN traps an electron 0.44 eV from the conduction-band bottom, at a charge of 0. Methods can differ by half an eV or more on such a carrier, even on one structure.", "These further numbers aren't settled. A state at a charge of 0 isn't counted, since a carrier is bound less than in r²SCAN with its self-interaction taken out. If it is counted, then by HSE06's own states, at +1, 0 and −2, (+1/0) lies 0.12 eV below the conduction-band bottom, and (0/−2) lies 0.02 eV below the conduction-band bottom."], "on_the_method": {"known_error": "Twenty donors' levels were 0.13 eV from measured ones on average, but the eight deeper than 0.1 eV were 0.3 off and the worst 1.2."}}, "run_times": {"this_property": ["Our DFT code, r²SCAN single point (20 atoms, 36 k-points): 9 s on 4 vCPUs (AMD EPYC).", "Our DFT code, r²SCAN single point (20 atoms, 108 k-points): 12 s on 16 vCPUs (AMD EPYC).", "Our DFT code, HSE06 single point with band energies (20 atoms, 18 k-points, bands at 4 k-points): 1.7 min on 16 vCPUs (AMD EPYC).", "Our DFT code, r²SCAN single point with band energies (20 atoms, 75 k-points, bands at 4 k-points): 13 s on 4 vCPUs (AMD EPYC).", "Our DFT code, r²SCAN DFPT Γ-point phonons, permittivity and Born charges with their ground state (20 atoms, 36 k-points, further k-points of its own for the field's response): 80 s on 16 vCPUs (AMD EPYC).", "pydefect, finite-size charge corrections, 32 runs: 2 to 3 s each on 4 vCPUs, summing to 71 s.", "Its runs, timed or not, include those on the perfect crystal, and the semilocal search for the defect's structures."]}}